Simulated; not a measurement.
{"formula": "BaCo3(P2O7)2", "space_group": "P2_1/c", "property": "Bader charges", "method": {"name": "r²SCAN+U (U = 2.3 eV on Co), with Bader's analysis of the density", "program": "our DFT code", "known_error": "In our tests on over 100 crystals, our DFT code's and VASP's mean charges of an element differed by 0.01 e in the median, and by about 0.3 e at most, in perchlorates, where our DFT code's match a calculation with all the electrons."}, "notes": ["Sites are numbered by element in the order of the structure's list, and are given only where an element's atoms differ by 0.05 e or more.", "A Bader charge is not an oxidation state: in a salt it's usually smaller, and in an alloy it also counts how the atoms share the space.", "Our own script averages the atoms' charges, and gives any maximum of the density on a bond between two like atoms of a non-metal or metalloid to those atoms.", "The remaining notes are on the crystal's structure and ground state.", "In our tests on oxides, the gap in r²SCAN with a U missed measured ones by 0.5 eV on average, and was about as often too wide as too narrow.", "r²SCAN+U can choose the wrong magnetic order, or give one to a crystal that really has none."], "values": {"mean_charges_e": {"Ba": 1.71, "Co": 1.49, "P": 3.87, "O": -1.55}, "charges_of_unlike_sites_e": {"O1": -1.54, "O2": -1.55, "O3": -1.62, "O4": -1.55, "O5": -1.54, "O6": -1.52, "O7": -1.52}, "mean_basin_volumes_Å3": {"Ba": 23.9, "Co": 9.6, "P": 2.8, "O": 14.4}}, "structure": {"cell": {"a": 7.598, "b": 7.847, "c": 9.68, "beta": 112.83}, "sites": [["Ba", "2a", 0, 0, 0], ["Co", "2b", 0.5, 0, 0], ["Co", "4e", 0.3158, 0.123, 0.4739], ["P", "4e", 0.1103, 0.0478, 0.6991], ["P", "4e", 0.3996, 0.703, 0.1964], ["O", "4e", 0.0897, 0.5076, 0.8105], ["O", "4e", 0.1265, 0.165, 0.5812], ["O", "4e", 0.1926, 0.6358, 0.1792], ["O", "4e", 0.2343, 0.1106, 0.8586], ["O", "4e", 0.361, 0.6268, 0.6176], ["O", "4e", 0.4784, 0.5765, 0.1149], ["O", "4e", 0.49, 0.2078, 0.134]], "relaxed_in": "r²SCAN+U (U = 2.3 eV on Co)", "starting_structure": "a measured one from the Crystallography Open Database"}, "ground_state": {"method": "r²SCAN+U", "program": "our DFT code", "energy_above_hull_meV_per_atom": 0, "magnetic_order": "antiferromagnetic"}, "run_times": {"this_property": ["Our DFT code, r²SCAN+U single point with Bader charges (44 atoms, 80 k-points, spin-polarised): 3.2 min on 16 vCPUs (AMD EPYC)."]}}